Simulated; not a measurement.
{"formula": "DyCo3Ga2", "space_group": "P6/mmm", "property": "altermagnetism and spin splitting", "method": {"name": "r²SCAN", "program": "our DFT code", "known_error": "Its classing of a given order agreed with a second analysis for all 137 antiferromagnets in our tests, so it is as sure as the calculated order and structure."}, "notes": ["The class leaves out the moments of the 4f electrons that are held in the core, and so holds only while those have no order of their own.", "The remaining notes are on the crystal's structure and ground state.", "Dy is calculated as trivalent, with its 4f electrons held in the core, so their moment and levels are left out. Its PAW file is pslibrary's, regenerated with an added f projector that was set by agreement with VASP.", "r²SCAN puts the magnetic metals Cr, Fe and Co too low in energy beside many of their compounds, so one that has been made can seem unstable, most of all where that element is among its competing phases.", "r²SCAN can give a metal moments that are too large, or that the real one lacks, and can choose the wrong order."], "values": {"is_altermagnet_without_4f_moments": false, "largest_spin_moment_within_a_sphere_without_4f_moments_μB": 1.85}, "structure": {"cell": {"a": 8.756, "c": 3.985}, "sites": [["Dy", "1a", 0, 0, 0], ["Dy", "2d", "1/3", "2/3", 0.5], ["Co", "3f", 0.5, 0, 0], ["Co", "6l", 0.1853, 0.3706, 0], ["Ga", "6k", 0.3075, 0, 0.5]], "relaxed_in": "r²SCAN", "starting_structure": "a calculated one from the Materials Project"}, "ground_state": {"method": "r²SCAN", "program": "our DFT code", "energy_above_hull_meV_per_atom": 59, "magnetic_order_without_4f_moments": "antiferromagnetic"}, "notes_on_the_results": {"notes": ["In the calculated order, spins are parallel out to 3.89 Å, and opposed in all of the Co1–Co1 pairs at 3.99 Å and in all of the Co2–Co2 pairs at 3.99 Å. An element's sites are numbered as they come in the structure. The real crystal's pattern can be another.", "It isn't an altermagnet, since a translation takes one spin's atoms to the other's, which makes the two spins' bands the same at every k-point. None of the orders that were searched is one.", "The remaining notes are on the crystal's structure and ground state.", "Another structure of this formula, one built by analogy with a form of TbCo₃Ga₂, in space group P-62m, lies 18 meV per atom below the crystal."]}}